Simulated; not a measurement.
{"formula": "BaSnP2Se8", "space_group": "P-3", "property": "orbital make-up of the electronic states", "method": {"name": "r²SCAN+rVV10, with Löwdin's projections of the states", "program": "our DFT code", "known_error": "In our tests on 61 crystals, our DFT code and VASP agreed within 0.05 eV on a centre and 1 point on a share nine times in ten, but another choice of orbitals often changes a share by 10 to 60% of itself, and typically moves a centre by 0.1 eV, or by 0.3 for an early metal's d and 0.7 for a metal's p."}, "notes": ["Our DFT code projects the states on free atoms' orbitals, made orthogonal by Löwdin's method, and our own script averages over energy, so counts and shares are approximate.", "A shell's centre is the mean energy of the middle 80% of its filled states, over all its element's atoms, and its marks are the means around their 10% and 90% points. Its count includes its share of the bonds, so a formally empty shell has one too.", "Energies are from the valence-band top, and states are counted down to −17 eV. A shell may have gaps between its marks, so its centre is a mean and needn't be a level. Weight in a distant band can pull a mark far out, and the centre too.", "The shares of the highest filled and the lowest empty state are means over any states that are degenerate with them. Those within 0.3 eV can differ, since a flatter band nearby can outweigh that state.", "The rest of the states lies in shells that aren't named, such as most elements' outer s, or in no orbital, as between the atoms. Most metals' empty p shells aren't projected on, so their neighbours' counts and shares take in part of that weight.", "The empty d shell of Ba is projected on for the shares, and not for the counts.", "The d shell of Ba is wide enough to take in part of the neighbours' states, so its weight in the filled states can be too high.", "These states are calculated without spin–orbit coupling, which would split Ba 5p, Se 4p and Sn 5p."], "caution": "The crystal's structure or ground state is in some doubt; see the notes after the results.", "values": {"filled_shells": {"Ba 5p": {"electrons_per_atom": 6.0, "centre_eV": -12.72, "lower_mark_eV": -13.2, "upper_mark_eV": -12.5}, "Sn 5s": {"electrons_per_atom": 1.3, "centre_eV": -7.82, "lower_mark_eV": -13.0, "upper_mark_eV": -3.6}, "Sn 5p": {"electrons_per_atom": 2.0, "centre_eV": null, "lower_mark_eV": null, "upper_mark_eV": -1.9}, "P 3p": {"electrons_per_atom": 3.0, "centre_eV": null, "lower_mark_eV": null, "upper_mark_eV": -3.4}, "Se 4p": {"electrons_per_atom": 4.5, "centre_eV": -2.42, "lower_mark_eV": -6.2, "upper_mark_eV": -0.5}}, "shares_within_0.3_eV_of_the_valence_band_top_percent": {"Se 4p": 92, "Ba 5d": 3, "Sn 5s": 1, "P 3p": 1, "the rest": 3}, "shares_within_0.3_eV_of_the_conduction_band_bottom_percent": {"Se 4p": 60, "Sn 5s": 26, "Ba 5d": 1, "the rest": 12}, "shares_of_the_highest_filled_state_percent": {"Se 4p": 96, "the rest": 3}, "shares_of_the_lowest_empty_state_percent": {"Se 4p": 56, "Sn 5s": 28, "Ba 5d": 1, "the rest": 15}}, "structure": {"cell": {"a": 6.276, "c": 9.276}, "sites": [["Ba", "1a", 0, 0, 0], ["Sn", "1b", 0, 0, 0.5], ["P", "2d", "1/3", "2/3", 0.252], ["Se", "2d", "1/3", "2/3", 0.0204], ["Se", "6g", 0.0174, 0.3478, 0.6835]], "relaxed_in": "r²SCAN+rVV10", "starting_structure": "a calculated one from the Alexandria database"}, "ground_state": {"method": "r²SCAN+rVV10", "program": "our DFT code", "energy_above_hull_meV_per_atom": 84, "magnetic_order": "none"}, "notes_on_the_results": {"notes": ["Part of Sn 5p lies far down, among the s bands, which pull its lower mark down to −13.5 eV, and can pull its centre too, which comes out at −5.59 eV, so neither is given as a value.", "Part of P 3p lies far down, among the s bands, which pull its lower mark down to −13.3 eV, and can pull its centre too, which comes out at −6.68 eV, so neither is given as a value.", "The highest energy at which Ba 5p holds most of the states is −12.39 eV, with no empty range between that and the next filled states.", "The remaining notes are on the crystal's structure and ground state.", "In r²SCAN+rVV10, a gap as narrow as this crystal's is often half the real one, or less."]}, "run_times": {"this_property": ["Our DFT code, r²SCAN+rVV10 single point with density of states, 2 runs (12 atoms, 144 k-points, 600-point k-mesh for the density of states): 20 to 28 s each on 16 vCPUs (AMD EPYC).", "Of these, the runs added for the analysis of the shells (methods run: r²SCAN+rVV10) used 7.5 vCPU-minutes.", "Of these, the runs added for the analysis of the band edges (methods run: r²SCAN+rVV10) used 5.3 vCPU-minutes.", "A calculation may also rest on runs that weren't added for it."]}}